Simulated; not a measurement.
{"fragment": "CH3NC(CH3)NCH2", "formula": "C4H8N2", "face": "CsCl-type RuSi(110)", "about": "Part of a network of reactions for the thermal atomic layer deposition of RuSi on itself. The slab was cut from the crystal at rev-vdW-DF2's lattice (a = 2.931 Å), and is 6.3 Å thick, with its lowest 50% of atoms held and Ru and Si outermost. In rev-vdW-DF2 it had the lowest surface energy of 8 endings of 5 low-index faces that aren't polar, each in its smallest cell, at chemical potentials midway between those of the film's equilibria with its two neighbouring solids. In rev-vdW-DF2's tests of this slab with Cl, CO and an adatom, a finer k-mesh than the energies' moved an energy of adsorption by up to 0.03 eV (1.5%), a wider cell (where the site was the same) by 0.02 eV (1.1%), and more held layers by 0.04 eV (2.2%), where the percentages are of those energies' mean size. The film is taken to be this form of the crystal, though it may grow in another, or be amorphous.", "method": "Plane-wave PAW DFT. rev-vdW-DF2 made the structures and vibrations, from starts that learned potentials proposed, and r²SCAN+rVV10, optB88-vdW and RPBE are single points on those structures. optB88-vdW is close kin to rev-vdW-DF2, so their agreement shows little, and RPBE has no dispersion, so it binds large fragments too weakly. A star marks what is adsorbed. Each fragment is alone in its cell on a clean face, where a film that grows is crowded and rough. Energies are electronic, with no zero-point energy unless they say so. The slab is Ru32Si32, with its lowest 32 atoms held, in a cell of 0.97 nm² by 25 Å, with a dipole correction. Its k-mesh is 2×2 shifted for structures and 3×3 for energies, which are extrapolated from a Gaussian smearing of 0.2 eV. Each energy had a search for lower electronic states. rev-vdW-DF2's also tested for a magnet, and the other methods have spin only where it found one. Free molecules and solids were relaxed in rev-vdW-DF2 too, in cells and meshes of their own, and each method has one cutoff for them and the slab. Atoms count as bonded within 1.22 times the sum of their covalent radii plus 0.1 Å, and hollows of different stacking aren't told apart. Wavenumbers are with the slab held still, so by the reduced mass the stretch of a bond to one of its atoms is too low, by up to about half where that atom is much the lighter.", "search": "The learned potential PET-MAD relaxed 112 starts, which were made by docking it at random sites. It then tried 96 changes to the lowest. Another learned potential relaxed 144 more starts. DFT relaxed 5 of the proposed structures.", "known_errors": ["Against 9 binding energies of H, O and small molecules on Ru, Rh and Ir, derived from measurements, the mean absolute error was 0.33 eV (29% of the mean size) in rev-vdW-DF2, 0.49 (43%) in r²SCAN+rVV10, 0.33 (29%) in optB88-vdW and 0.29 (25%) in RPBE. In rev-vdW-DF2, all of them were too strong. RPBE's error is mostly that of NH₃ and two alkanes, which it binds too weakly or not at all. In rev-vdW-DF2, 7 differences between them of over 0.2 eV (0.61 on average) were 25% off, and 100% had the right sign. So rev-vdW-DF2 missed our pass mark (0.2 eV and 25%, with differences under 50% off and 85% right in sign). Trends between faces are barely tested. No measured case had a halogen, a precursor or a large ligand, or was on Mo or a compound.", "A random 75 early fragments were searched again, about three times as hard and from another seed. In rev-vdW-DF2 that found a state over 0.1 eV lower (3% of a mean formation energy) in 6 of them, by at most 0.8 eV. The larger ones among them had had about 50 to 65 starts on PET-MAD, where later ones have 112."], "adsorption_energy_eV": {"reaction": "CH3NC(CH3)NCH2(g) → CH3NC(CH3)NCH2*", "rev-vdW-DF2": -2.4, "r²SCAN+rVV10": -2.47, "optB88-vdW": -2.45, "RPBE": -1.0, "range": "1.47 eV, 71% of their mean size (0.07 eV without RPBE)", "signs": "agree"}, "formation_energy_eV": {"reaction": "4 CH4(g) + 2 NH3(g) → CH3NC(CH3)NCH2* + 7 H2(g)", "rev-vdW-DF2": 3.74, "r²SCAN+rVV10": 4.45, "optB88-vdW": 3.58, "RPBE": 5.78, "range": "2.20 eV, 50% of their mean size (0.87 eV without RPBE)", "signs": "agree"}, "desorption": {"about": "Whole, by detailed balance with an ideal gas, assuming that every collision sticks with no barrier, on 15 sites a nm². It may react sooner. The adsorbate's atoms vibrate harmonically on a rigid slab, with imaginary modes and those under 50 cm⁻¹ raised to that, which understates the entropy of what is loosely bound.", "°C": [200, 300, 400], "rev-vdW-DF2_zero_point_change_on_adsorbing_eV": 0.08, "free_energy_of_adsorption_at_10_Pa_eV": {"rev-vdW-DF2": [-0.85, -0.54, -0.23], "r²SCAN+rVV10": [-0.92, -0.61, -0.31], "optB88-vdW": [-0.9, -0.59, -0.28], "RPBE": [0.55, 0.86, 1.16]}, "log10_rate_constant_per_s": {"rev-vdW-DF2": [-5.1, -0.9, 2.1], "r²SCAN+rVV10": [-5.9, -1.5, 1.6], "optB88-vdW": [-5.7, -1.3, 1.7], "RPBE": [9.8, 11.4, 12.6], "range": [15.7, 12.9, 11.0], "range_without_RPBE": [0.8, 0.6, 0.5]}}, "in_rev-vdW-DF2": {"bonded": "C to 1 Ru; N to 1 Ru; N to 1 Si", "bonds_to_the_slab_Å": {"C1–Ru(s)": [2.21], "N4–Ru(s)": [2.09], "N10–Si(s)": [1.85]}, "own_bonds_Å": {"C1–N4": 1.46, "N4–C5": 1.33, "C5–C6": 1.5, "C5–N10": 1.35, "N10–C11": 1.46}, "bader_charge_e": -0.82, "bader_charges_e": {"C1": 0.15, "N4": -1.11, "C5": 1.01, "C6": 0.02, "N10": -1.38, "C11": 0.33}, "work_function_eV": {"clean": 5.14, "with_it": 3.83}, "d_band_centre_of_the_bonded_atoms_when_clean_eV": -1.33, "largest_move_of_a_slab_atom_Å": 0.53, "wavenumbers_cm-1": "52 90 128 149 162 180 236 264 301 317 367 484 536 560 643 660 825 936 995 1008 1060 1090 1125 1135 1160 1343 1364 1404 1407 1415 1431 1441 1450 1482 2915 2927 2938 2978 2989 3001 3012 3061", "poses_and_their_eV_above_it_on_the_structures_mesh": [["C to 1 Ru; N to 1 Ru; N to 1 Si", 0.0], ["C to 1 Ru; N to 1 Si; N to 1 Ru", 0.03], ["C to 1 Si; N to 1 Ru and 1 Si; N to 1 Ru", 0.24]], "structure_Å": "C1 0.00 0.00 2.04; H2 0.75 -0.68 2.46; H3 -0.93 -0.04 2.62; N4 0.53 1.35 1.91; C5 0.25 2.33 2.76; C6 -0.24 2.02 4.14; H7 -1.33 2.20 4.21; H8 0.25 2.68 4.88; H9 -0.04 0.98 4.41; N10 0.36 3.61 2.35; C11 0.16 4.71 3.29; H12 0.24 5.66 2.73; H13 -0.85 4.68 3.75; H14 0.92 4.71 4.08; Ru(s) -0.42 -0.72 -0.01; Ru(s) 1.17 1.62 -0.06; Si(s) 0.41 3.95 0.53"}, "run_times": ["a search for a fragment's poses with the learned potential PET-MAD (78 atoms): 1,087 s on 16 vCPUs (Intel Xeon).", "relaxations with a learned potential, and not DFT (78 atoms): 29 s on one shared H100.", "rev-vdW-DF2 relaxation of a slab, 6 runs (64 to 78 atoms): 22 to 535 s each on 16 vCPUs (AMD EPYC, Intel Xeon).", "rev-vdW-DF2 single point on a slab, with a search for lower electronic states, 3 runs (64 to 78 atoms): 13 to 164 s each on 16 vCPUs (AMD EPYC).", "r²SCAN+rVV10 single point on a slab, with a search for lower electronic states, 2 runs (64 to 78 atoms): 79 to 87 s each on 16 vCPUs (AMD EPYC).", "optB88-vdW single point on a slab, with a search for lower electronic states, 2 runs (64 to 78 atoms): 22 to 54 s each on 16 vCPUs (AMD EPYC, Intel Xeon).", "RPBE single point on a slab, with a search for lower electronic states, 2 runs (64 to 78 atoms): 19 to 131 s each on 16 vCPUs (AMD EPYC, Intel Xeon).", "rev-vdW-DF2 force constants of an adsorbate by finite differences in the DFT code, 3 runs (78 atoms): 354 to 633 s each on 16 vCPUs (AMD EPYC, Intel Xeon)."]}